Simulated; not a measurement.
{"material": "amorphous Mo₅₆Ni₃₂Nb₁₂", "nominal_atomic_percent": {"Mo": 56.0, "Nb": 12.0, "Ni": 32.0}, "how_its_cells_were_made": "The learned potential PET-MAD-S 1.6 cooled 6 melts of about 100 atoms (starting temperature 2000 to 2400 K) at 15 to 150 K/ps, with its pressure corrected to DFT's, to 45% of their starting temperature, and then to 300 K in a few ps. VASP, in r²SCAN at one k-point, without spin, then relaxed each glass's atoms and volume at 0 K. So fast a quench leaves more disorder than a real glass has, and the composition may really crystallise or unmix.", "cell": "Number 6 of 6. One cell's values scatter about the glass's.", "atoms_in_the_cell": {"Mo": 56, "Nb": 12, "Ni": 32}, "structure": {"method": "A learned potential's quench, relaxed in r²SCAN by VASP.", "cubic_cell_side_angstrom": 11.322, "positions_angstrom": {"Mo": [[7.74, 10.5, 8.53], [0.21, 1.61, 4.89], [2.79, 4.33, 8.44], [0.9, 9.41, 7.68], [10.45, 4.19, 5.36], [10.15, 10.93, 6.73], [6.79, 8.81, 1.62], [10.3, 0.31, 9.34], [9.81, 8.91, 8.75], [9.31, 3.16, 9.51], [8.21, 6.43, 0.59], [1.57, 2.98, 6.62], [8.22, 9.99, 11.16], [5.07, 9.05, 10.84], [10.66, 6.87, 6.77], [2.07, 6.82, 7.98], [3.55, 10.04, 4.12], [8.17, 3.87, 3.94], [9.54, 0.99, 0.69], [1.22, 10.47, 5.27], [2.39, 6.83, 3.67], [9.91, 9.33, 4.75], [7.18, 4.82, 10.16], [4.72, 6.62, 9.18], [0.55, 2.46, 9.41], [10.98, 0.08, 2.99], [3.54, 0.88, 0.46], [8.12, 8.49, 6.8], [3.42, 8.19, 6.13], [8.99, 6.21, 8.78], [9.94, 5.13, 2.34], [5.09, 8.1, 3.57], [6.42, 4.81, 5.74], [0.94, 8.95, 3.07], [4.41, 5.64, 4.57], [8.76, 3.38, 0.89], [11.1, 6.62, 3.97], [1.9, 5.39, 5.82], [11.25, 4.72, 8.03], [5.82, 0.56, 7.49], [2.69, 7.13, 10.61], [7.46, 1.47, 10.14], [4.1, 4.69, 10.68], [10.8, 9.98, 0.82], [7.26, 7.89, 9.87], [3.57, 1.98, 8.81], [10.34, 5.24, 10.83], [8.73, 6.52, 5.13], [1.95, 11.32, 9.49], [9.28, 8.03, 2.47], [2.51, 9.8, 0.16], [5.53, 6.67, 0.53], [4.79, 11.3, 9.72], [3.36, 7.95, 1.65], [8.54, 4.13, 7.02], [3.36, 10.97, 6.92]], "Nb": [[4.16, 2.99, 6.08], [1.86, 4.94, 1.45], [8.91, 1.47, 4.98], [5.93, 3.46, 8.31], [0.5, 7.36, 0.98], [6.92, 6.09, 3.16], [5.49, 8.89, 7.93], [5.6, 2.97, 3.58], [6.3, 3.94, 1.18], [1.58, 2.12, 2.31], [6.35, 11.02, 3.55], [6.52, 0.61, 1.01]], "Ni": [[4.54, 10.23, 1.81], [4.16, 1.04, 2.87], [10.44, 2.28, 7.19], [2.27, 2.86, 11.04], [2.13, 11.03, 2.34], [1.05, 8.02, 5.53], [2.65, 1.24, 4.74], [3.04, 3.59, 3.88], [6.05, 7.33, 5.73], [8.63, 10.53, 2.57], [7.99, 1.68, 2.66], [7.49, 8.79, 4.24], [3.15, 9.09, 8.92], [1.35, 5.06, 10.31], [7.66, 10.84, 5.91], [9.8, 7.95, 10.96], [0.99, 0.73, 7.4], [10.29, 2.66, 2.85], [6.73, 6.23, 7.77], [4.27, 5.4, 2.22], [11.26, 3.12, 0.54], [6.76, 2.32, 5.87], [8.23, 1.51, 7.64], [4.38, 5.62, 7.0], [0.78, 4.23, 3.61], [0.79, 0.74, 0.29], [5.56, 9.76, 5.64], [0.62, 9.15, 10.13], [0.09, 7.03, 9.37], [4.96, 0.76, 5.19], [5.22, 2.43, 10.75], [3.86, 3.13, 1.56]]}}, "density": {"method": "The volume that VASP's r²SCAN gave after the learned potential's quench.", "known_error": "Against 31 measured amorphous metals it was 3% high on average, and its root-mean-square error in a change was 9%.", "g_per_cm3": 9.57}, "resistivity": {"method": "Calculated by the Kubo–Greenwood formula, in r²SCAN without spin, by our plane-wave PAW DFT code, at 500 eV on a shifted 3×3×3 mesh. The formula's delta function is broadened to a half-width of 0.1 eV at 1/e of its height. The conductivity is averaged over the axes. The structure is VASP's relaxed one, with no thermal motion, so the temperature enters only by the Fermi function. Spin–orbit coupling, localisation beyond the cell, and a real sample's impurities, voids and surfaces are left out.", "known_error": "It narrowly missed our bar on 93 measured amorphous metals with under 40% of Mn, Fe and Co. It was about 10% low on average, and the root-mean-square error of the logarithm was 26% (32% among films), against 53% for one constant. By a split made afterwards, the 71 that are based on transition metals give 21% against 28%, with 83% of clearly different pairs in the right order, where our bar is 85%. All ten that measure over 300 µΩ cm came out at 0.4 to 0.7 of that. Only one of the 93 held nitrogen, and none was a boride or phosphide of an early transition metal.", "at_300_k_microohm_cm": 116.0, "at_other_broadenings_microohm_cm": {"0.05 eV": 120.0, "0.2 eV": 113.0, "0.4 eV": 111.0}, "notes_on_the_results": {"cautions": ["Among the checked alloys that were calculated at 100 to 200 µΩ cm, one constant did as well as this method (22%), so a small difference from another such alloy may not be real."]}}, "density_of_states": {"method": "Our sums over the same levels, in r²SCAN without spin, by our plane-wave PAW DFT code, each broadened by exp(−x²/s²) with s = 0.15 eV, and counting both spins.", "known_error": "It wasn't checked against measurements. A measured Sommerfeld coefficient is larger than the bare one, by the electrons' coupling to vibrations and spins.", "at_the_fermi_level_per_ev_and_atom": 0.88}, "run_times": ["r²SCAN ground state and Kubo–Greenwood sums in our DFT code (100 atoms): 306 s on 16 vCPUs (AMD EPYC)."]}